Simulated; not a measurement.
{"material": "amorphous Zr₇₇Ge₅Te₁₈ oxide", "nominal_atomic_percent": {"Ge": 1.67, "O": 66.67, "Te": 6.0, "Zr": 25.67}, "how_its_cells_were_made": "The learned potential PET-MAD-S 1.6 cooled 6 melts of about 100 atoms (starting temperature 3300 to 4100 K) at 73 to 240 K/ps, with its pressure corrected to DFT's, to 45% of their starting temperature, and then to 300 K in a few ps. VASP, in r²SCAN+rVV10 without spin, then relaxed each glass's atoms and volume at 0 K. Springs kept the hot anions from pairing. So fast a quench leaves more disorder than a real glass has, and the composition may really crystallise or unmix.", "cell": "Number 3 of 6. One cell's values scatter about the glass's.", "atoms_in_the_cell": {"Ge": 2, "O": 66, "Te": 6, "Zr": 25}, "structure": {"method": "A learned potential's quench, last relaxed in r²SCAN+rVV10 by our DFT code.", "cubic_cell_side_angstrom": 10.966, "positions_angstrom": {"Ge": [[10.04, 4.3, 7.9], [4.13, 9.43, 10.02]], "O": [[5.92, 9.83, 9.92], [1.89, 9.01, 1.67], [3.98, 7.71, 10.34], [7.31, 6.74, 1.46], [8.98, 7.26, 10.49], [2.68, 7.46, 6.87], [0.75, 9.67, 7.54], [7.43, 3.28, 3.84], [8.42, 6.87, 5.3], [5.84, 7.53, 6.53], [7.73, 9.48, 0.81], [2.71, 10.15, 5.97], [9.58, 2.66, 8.39], [1.29, 5.19, 4.02], [5.17, 5.43, 10.79], [10.86, 7.48, 4.02], [8.93, 1.24, 5.68], [5.84, 1.44, 9.97], [5.91, 5.95, 3.74], [6.24, 4.24, 6.27], [4.08, 1.19, 7.8], [0.41, 4.8, 6.62], [2.05, 2.2, 2.65], [7.08, 3.84, 9.69], [5.75, 10.44, 6.2], [8.22, 8.46, 7.69], [10.18, 2.32, 1.82], [4.45, 4.22, 2.38], [9.78, 4.61, 3.25], [1.15, 0.37, 0.71], [3.86, 4.33, 5.44], [6.73, 1.99, 7.55], [0.95, 3.19, 0.23], [2.41, 9.96, 9.75], [7.83, 1.76, 0.56], [9.2, 5.51, 8.88], [10.9, 7.66, 1.08], [1.32, 1.58, 9.2], [3.38, 6.92, 2.21], [4.54, 3.75, 8.97], [4.88, 9.12, 4.29], [1.02, 5.44, 1.33], [2.87, 1.96, 5.19], [10.46, 10.02, 5.19], [7.86, 0.03, 8.96], [6.61, 7.07, 9.45], [6.79, 4.29, 1.24], [2.79, 5.63, 9.34], [2.37, 8.28, 4.15], [4.19, 10.32, 0.7], [9.04, 4.33, 6.32], [0.74, 1.1, 6.46], [5.59, 2.06, 5.12], [4.21, 9.6, 8.14], [0.47, 2.74, 4.44], [0.74, 7.49, 9.57], [6.58, 10.7, 2.8], [5.2, 1.7, 1.54], [0.54, 4.71, 9.09], [3.41, 2.66, 0.01], [10.95, 7.17, 6.57], [3.58, 0.12, 3.17], [2.54, 3.42, 7.42], [9.3, 4.69, 0.55], [10.01, 9.84, 10.2], [5.52, 8.31, 1.89]], "Te": [[4.65, 6.33, 9.18], [7.52, 6.81, 6.98], [10.06, 0.09, 6.71], [7.34, 8.44, 2.35], [1.48, 1.08, 4.34], [0.03, 1.6, 10.78]], "Zr": [[8.23, 8.95, 9.69], [2.25, 0.01, 7.84], [3.2, 1.16, 1.35], [3.68, 8.98, 2.62], [2.36, 3.55, 9.42], [5.42, 4.1, 4.14], [1.92, 3.86, 5.51], [5.35, 0.22, 4.31], [5.41, 3.23, 10.96], [4.67, 3.07, 7.04], [8.46, 3.44, 2.06], [7.71, 2.85, 5.85], [7.62, 5.63, 10.59], [5.16, 6.06, 1.92], [6.4, 0.24, 0.72], [0.76, 9.16, 10.88], [10.65, 6.04, 10.75], [4.25, 8.71, 6.16], [7.92, 2.04, 9.4], [1.31, 6.49, 7.96], [0.99, 8.66, 5.62], [5.84, 0.12, 8.11], [0.6, 3.77, 2.41], [10.15, 5.83, 4.97], [1.29, 7.11, 2.58]]}}, "density": {"method": "The volume that VASP's r²SCAN+rVV10 gave after the learned potential's quench.", "known_error": "It was 4% from the measured density (root mean square) in 45 oxide glasses and dense films.", "g_per_cm3": 5.35}, "thermal_conductivity": {"method": "Calculated by the harmonic theory of Allen and Feldman, in r²SCAN+rVV10 without spin, by our plane-wave PAW DFT code. That relaxed the cell's atoms again at its volume, to 0.003 eV/Å, and found its force constants by perturbation theory, at 500 eV and Γ. They were interpolated to 4×4×4 wavevectors, with the long-ranged forces of the Born charges. A mode's diffusivity sums its couplings to the others by the heat flux, and we gave that sum's delta function a Gaussian's standard deviation of 1.1 meV, which is four spacings of the lower half of the modes. The modes have Bose–Einstein statistics, and the structure is frozen at every temperature. Anharmonicity, the long free paths of sound waves, any electrons' heat and a film's interfaces are left out.", "known_error": "It usually reads low, and it failed its check on films. For about 55 bulk oxide glasses at room temperature, it gave a median 0.8 of the measured value, and 0.65 to 1.1 for eight in ten. About a quarter of those were measured as diffusivities, which we multiplied by our own heat capacities. For 19 oxide and nitride films the median was 0.8 too, but that range was 0.5 to 1.6, and it predicted the changes between one laboratory's films no better than assuming none. In–Zn and In–Ga–Zn oxides read 0.45 to 0.75, and no oxide of Hf or Zr could be checked. Other temperatures are nearly unchecked, and the cold values can be much lower still, as Si₃N₄'s was at 100 K.", "at_300_k_w_per_m_k": 0.816, "along_x_y_and_z_at_300_k_w_per_m_k": [0.817, 0.814, 0.817], "by_temperature_w_per_m_k": {"100 K": 0.384, "150 K": 0.55, "200 K": 0.67, "250 K": 0.756, "300 K": 0.816, "400 K": 0.891, "500 K": 0.932, "600 K": 0.957}}, "dielectric_response": {"method": "Perturbation theory in r²SCAN+rVV10 by our DFT code, on a shifted 2×2×2 mesh, with the ions' part from the harmonic modes at Γ. One soft mode can dominate that part in a cell.", "known_error": "These weren't themselves checked against measurements. In 356 oxide cells both constants were a median 2% above those of a method in VASP, whose static constant erred by about 25% against measured oxides. That one was 1.6 to 1.8 times too high for five of nine films with much La or Zr, and only 0.4 to 0.6 of the four highest measured constants, those of Nb₂O₅, SrTa₂O₆, LaLuO₃ and a bismuth borate.", "electronic_dielectric_constant": 4.52, "static_dielectric_constant": 22.3, "mean_born_charges_e": {"Ge": 3.95, "O": -2.46, "Te": 4.28, "Zr": 5.15}}, "notes_on_the_results": {"remarks": ["1 of the 6 melts showed Bragg peaks at first, and ended amorphous only when cooled again, faster."]}, "run_times": ["r²SCAN+rVV10 relaxation, perturbation theory with a field and Allen–Feldman sums in our DFT code (99 atoms): 645 s on 16 vCPUs (AMD EPYC)."]}